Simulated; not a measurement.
{"conductor": "Cu (fcc)", "boundary": "Σ19 (331)[1-10] symmetric tilt boundary", "disorientation_deg": 26.5, "guest": "Ni", "series": ["The resistance that guests add to the Σ19 (331)[1-10] symmetric tilt boundary of Cu (fcc)", "The resistance that Ni adds to conductors' grain boundaries"], "method": "Landauer transmission at zero bias between two semi-infinite perfect crystals, from plane-wave PAW DFT in our DFT code, in r²SCAN, PBEsol and LAK (the meta-GGA of Lebeda, Aschebrock and Kümmel), all on one structure. The junction's potential comes from a slab of 130 atoms, with about 15 Å or more of each crystal, k-points that span 38 Å or more, a Gaussian smearing of 0.1 eV and no search for lower electronic states. Each crystal's potential comes from a bulk run of its own. The plane waves fade out smoothly around 480 eV in r²SCAN, 360 eV in PBEsol and 570 eV in LAK. The conductance per area, G, is averaged over the electrons' energies at 300 K, with the atoms at rest, and is summed over 1,096 inequivalent k-points in r²SCAN, which the program refined. With G₁ and G₂ the perfect crystals' ballistic conductances, the specific resistance is 1/G − (1/G₁ + 1/G₂)/2, a formula that takes the arriving electrons' directions to be randomised. 1 fΩ m² is 10⁻¹⁵ Ω m². Those sizes and methods are of the cell with 3.59 guests per nm². The clean boundary has the same cutoffs, in its own repeat.", "structure_found_by": "The clean boundary is flat, ordered and at 0 K. 4,883 trials on interatomic potentials, ranked by the learned potential PET-MAD, proposed its forms. r²SCAN relaxed the best in a periodic bicrystal, whose boundaries are about 12 Å apart, and this is the lowest that ended soundly, or the simplest that ties with it. It was then set between two perfect crystals at r²SCAN's lattice, which were held at the offset of that bicrystal's grains, and r²SCAN relaxed the 24 Å between them again, in a slab with about 7 Å or more of each. At 0.9 guests per nm², a learned potential proposed the guest's sites, r²SCAN relaxed 7 of them, and the lowest sound one was taken. Each denser cell starts from that site in a smaller repeat, with no new search, so it needn't be the lowest form at its coverage, and whether it would form wasn't calculated. Every cell was relaxed as a bicrystal with guests at one of its two boundaries, whose grains could part and slide, and then between perfect crystals as the clean one was. The guests are an ordered array, and not a random one. The dilute guest had no moment over 0.1 μB, so no cell has spin.", "tests": "On 15 ordered grain boundaries in 11 conductors, 25 Å of each crystal in the slab changed the resistance by at most 0.5%. Relaxing a region about 10 Å thicker around each of those boundaries changed its resistance by at most 2%. As a second code, SIESTA with TBtrans repeated 200 of our smaller ordered boundaries in PBEsol, on the same structures and by the same formula. Of those, 95 had a guest, and 183 were drawn at random. It gave no result on 2 more. Our DFT code's whole resistance differed from SIESTA's by a median 1.3%, and by at most 20%. In seven null tests, in which the guest was the host's own atom in a shaken supercell, the resistance came within 1.5% of the clean boundary's, and our margin for a real change is twice that. Without the refined run, what the guests add in the main method moved by a median 0.2% of the clean boundary's resistance, and by at most 3%, in 51 cells of 19 cases. A null test at copper's coherent twin was then 3.6% off, so without that run the margin is 7% at a boundary that reflects under a tenth.", "lab_check": "We found no usable measurement of what a known amount of an impurity adds to a boundary's resistance. On elemental metals' clean boundaries this method missed its lab check, as in earlier studies, since real polycrystals resisted up to several times as much.", "the_dilute_site": {"about": "In r²SCAN, PBEsol and RPBE, on r²SCAN's structures, scaled to each method's lattice, at a fixed length and at 0 K. A negative energy favours the boundary over the guest's lowest site in the bulk. In 20 tests, twice the area moved such an energy by about 0.04 eV on average (3 to 6% of the mean size), and by 0.2 eV at most. The lab check above isn't of these energies.", "sort": "in place of Cu", "distance_from_the_boundary's_plane_A": 2.72, "segregation_energy_eV": {"r²SCAN": -0.04, "PBEsol": -0.04, "RPBE": -0.04}}, "by_coverage": [{"guests_per_nm2": 0.9, "guests'_spacing_along_their_rows_and_between_those_A": [10.1, 11.0], "doubts": ["Some of these results are doubtful; see the notes after them."], "results": {"r²SCAN": {"specific_resistance_fOhm_m2": 0.263, "conductance_per_fOhm_m2": 0.8866, "perfect_crystal's_ballistic_conductance_per_fOhm_m2": 1.16, "percent_of_channels_reflected": 23.3, "program's_estimate_of_the_k_sum's_error_in_the_conductance_percent": 0.4}, "PBEsol": {"specific_resistance_fOhm_m2": 0.26, "conductance_per_fOhm_m2": 0.8896, "perfect_crystal's_ballistic_conductance_per_fOhm_m2": 1.16, "percent_of_channels_reflected": 23.1, "program's_estimate_of_the_k_sum's_error_in_the_conductance_percent": 0.4}, "LAK": {"specific_resistance_fOhm_m2": 0.272, "conductance_per_fOhm_m2": 0.8784, "perfect_crystal's_ballistic_conductance_per_fOhm_m2": 1.15, "percent_of_channels_reflected": 23.9, "program's_estimate_of_the_k_sum's_error_in_the_conductance_percent": 0.4}}, "clean_boundary's_specific_resistance_fOhm_m2": {"r²SCAN": 0.255, "PBEsol": 0.252, "LAK": 0.264}, "added_resistance_fOhm_m2": {"r²SCAN": 0.008, "PBEsol": 0.008, "LAK": 0.008}, "added_as_percent_of_the_clean": {"r²SCAN": 3, "PBEsol": 3, "LAK": 3}, "agreement": "All 3 methods with a value have it raise the resistance, by 3%.", "in_r²SCAN": {"guest's_neighbours_within_1.25_times_its_shortest_bonds_A": {"Cu": [2.43, 2.43, 2.45, 2.45, 2.46, 2.49, 2.49, 2.51, 2.51, 2.52, 2.52, 2.67]}, "widening_over_the_clean_boundary_A": -0.01, "grains'_slide_from_the_start_A": 0.01, "largest_change_in_a_distance_under_3.5_A_from_the_start_A": 0.02, "guest's_Bader_charge_e": -0.09}, "notes_on_the_results": {"doubts": ["In r²SCAN and PBEsol and LAK this cell or the clean one lacks the second, refined self-consistent run, so their difference is less sure."]}}, {"guests_per_nm2": 3.59, "guests'_spacing_along_their_rows_and_between_those_A": [2.5, 11.0], "doubts": ["Some of these results are doubtful; see the notes after them."], "results": {"r²SCAN": {"specific_resistance_fOhm_m2": 0.284, "conductance_per_fOhm_m2": 0.8703, "perfect_crystal's_ballistic_conductance_per_fOhm_m2": 1.16, "percent_of_channels_reflected": 24.7, "program's_estimate_of_the_k_sum's_error_in_the_conductance_percent": 0.4}, "PBEsol": {"specific_resistance_fOhm_m2": 0.281, "conductance_per_fOhm_m2": 0.8729, "perfect_crystal's_ballistic_conductance_per_fOhm_m2": 1.16, "percent_of_channels_reflected": 24.6, "program's_estimate_of_the_k_sum's_error_in_the_conductance_percent": 0.4}, "LAK": {"specific_resistance_fOhm_m2": 0.293, "conductance_per_fOhm_m2": 0.8624, "perfect_crystal's_ballistic_conductance_per_fOhm_m2": 1.15, "percent_of_channels_reflected": 25.3, "program's_estimate_of_the_k_sum's_error_in_the_conductance_percent": 0.3}}, "clean_boundary's_specific_resistance_fOhm_m2": {"r²SCAN": 0.255, "PBEsol": 0.252, "LAK": 0.264}, "added_resistance_fOhm_m2": {"r²SCAN": 0.029, "PBEsol": 0.03, "LAK": 0.029}, "added_as_percent_of_the_clean": {"r²SCAN": 12, "PBEsol": 12, "LAK": 11}, "agreement": "All 3 methods with a value have it raise the resistance, by 11% to 12%.", "in_r²SCAN": {"guest's_neighbours_within_1.25_times_its_shortest_bonds_A": {"Cu": [2.42, 2.42, 2.44, 2.44, 2.45, 2.48, 2.48, 2.5, 2.5, 2.68], "Ni": [2.53, 2.53]}, "widening_over_the_clean_boundary_A": -0.04, "grains'_slide_from_the_start_A": 0.01, "largest_change_in_a_distance_under_3.5_A_from_the_start_A": 0.08, "guest's_Bader_charge_e": -0.08}, "notes_on_the_results": {"doubts": ["In r²SCAN and PBEsol and LAK this cell or the clean one lacks the second, refined self-consistent run, so their difference is less sure."]}}], "the_boundary": {"about": "In r²SCAN, for the clean boundary in the periodic bicrystal. A bond joins atoms within 3.05 Å. An atom is disturbed if its neighbours lie, as a root mean square, over a tenth of the shortest bond from their places in either grain.", "lattice_constants_A": [3.576, 3.576, 3.576], "energy_J_m2": 0.893, "excess_volume_A3_per_A2": 0.22, "repeat's_area_A2": 27.9, "the_boundary's_plane_is": "a glide plane", "disturbed_atoms_per_nm2": 43.1, "net_bonds_missing_per_nm2": 21.5, "shortest_distances_A": {"bicrystal": {"Cu–Cu": 2.39}, "bulk": {"Cu–Cu": 2.53}}}, "structure_at_3.59_guests_per_nm2": {"guest's_place_among_the_atoms_between_counted_from_0": 22, "repeat_in_the_plane_A": [[2.5284, 0.0, 0.0], [0.0, 11.0209, 0.0]], "lower_crystal": {"fills_the_heights_below_A": -0.308, "vectors_A": [[-2.5284, 0.0, 0.0], [-1.2642, -5.5105, 0.0], [1.2642, 2.0302, 0.8203]], "atoms_A": [["Cu", -0.001, 2.748, 5.844]]}, "atoms_between_A": [["Cu", 1.264, 10.583, 0.099], ["Cu", -0.001, 5.068, 0.1], ["Cu", -0.001, 1.587, 0.922], ["Cu", 1.264, 7.103, 0.916], ["Cu", 1.264, 3.613, 1.741], ["Cu", -0.001, 9.14, 1.735], ["Cu", -0.001, 5.655, 2.552], ["Cu", 1.264, 0.142, 2.568], ["Cu", 1.264, 7.702, 3.367], ["Cu", -0.001, 2.156, 3.392], ["Cu", 0.0, 9.728, 4.208], ["Cu", 1.264, 4.195, 4.188], ["Cu", 1.264, 0.706, 5.06], ["Cu", 0.0, 6.258, 4.985], ["Cu", 0.0, 2.723, 5.84], ["Cu", 1.264, 8.297, 5.832], ["Cu", 1.264, 4.796, 6.591], ["Cu", 0.0, 10.302, 6.725], ["Cu", 0.0, 6.832, 7.423], ["Cu", 1.264, 1.271, 7.563], ["Cu", 0.0, 3.359, 8.217], ["Cu", 1.264, 8.852, 8.315], ["Ni", 1.264, 5.375, 8.975], ["Cu", 0.0, 10.904, 9.351], ["Cu", 0.0, 7.249, 9.88], ["Cu", 1.264, 2.024, 9.956], ["Cu", 0.0, 4.062, 10.563], ["Cu", 1.264, 9.153, 10.723], ["Cu", 1.264, 5.944, 11.598], ["Cu", 1.265, 0.409, 11.713], ["Cu", 1.264, 3.664, 12.586], ["Cu", 0.001, 9.528, 12.751], ["Cu", 1.265, 7.51, 13.394], ["Cu", 0.001, 1.76, 13.419], ["Cu", 0.001, 5.385, 13.981], ["Cu", 1.265, 10.882, 14.345], ["Cu", 1.265, 3.342, 15.006], ["Cu", 0.001, 8.839, 15.123], ["Cu", 1.265, 6.758, 15.785], ["Cu", 0.001, 1.334, 15.913], ["Cu", 0.001, 4.776, 16.616], ["Cu", 1.265, 10.299, 16.746], ["Cu", 1.265, 2.779, 17.508], ["Cu", 0.001, 8.223, 17.5], ["Cu", 1.265, 6.205, 18.282], ["Cu", 0.001, 0.74, 18.35], ["Cu", 0.001, 4.207, 19.132], ["Cu", 1.265, 9.697, 19.15], ["Cu", 1.266, 2.181, 19.971], ["Cu", 0.001, 7.658, 19.948], ["Cu", 0.001, 0.134, 20.787], ["Cu", 1.266, 5.643, 20.772], ["Cu", 1.266, 9.114, 21.598], ["Cu", 0.002, 3.619, 21.604], ["Cu", 0.002, 7.088, 22.418], ["Cu", 1.266, 1.582, 22.423], ["Cu", 1.266, 5.062, 23.24], ["Cu", 0.002, 10.569, 23.239]], "upper_crystal": {"fills_the_heights_above_A": 23.647, "vectors_A": [[2.5284, 0.0, 0.0], [1.2642, 5.5105, 0.0], [-1.2642, -2.0302, 0.8203]], "atoms_A": [["Cu", 0.002, 8.25, 17.495]]}}, "notes_on_the_results": {"doubts": ["In r²SCAN the guest hardly binds to this boundary, if at all, so it wouldn't gather there. Its site lies 2.7 Å from the plane, inside a grain."]}, "run_times": ["r²SCAN relaxation between two leads, in our DFT code (94 atoms): 16 s on one H200.", "r²SCAN relaxation of a bicrystal and its third vector, in our DFT code, 2 runs (224 atoms): 267 to 512 s each on 32 vCPUs (AMD EPYC 9755).", "r²SCAN relaxation between two leads, in our DFT code, in which at least one calculation stopped for want of memory: 650 s on 32 vCPUs (AMD EPYC).", "r²SCAN relaxation between two leads, in our DFT code (376 atoms): 50 s on one H100.", "r²SCAN transmission in our DFT code (520 atoms): 1,033 s on one H100.", "PBEsol transmission in our DFT code (520 atoms): 885 s on one H100.", "LAK transmission in our DFT code (520 atoms): 2,249 s on one H100.", "r²SCAN transmission in our DFT code, 2 runs (130 atoms): 640 to 1,347 s each on 32 vCPUs (AMD EPYC, Intel Xeon).", "PBEsol transmission in our DFT code, 2 runs (130 atoms): 418 to 1,890 s each on 32 vCPUs (AMD EPYC, AMD EPYC 9755).", "LAK transmission in our DFT code, 2 runs (130 atoms): 1,317 to 1,668 s each on 32 vCPUs (AMD EPYC, Intel Xeon).", "r²SCAN relaxation of a bicrystal and its third vector, in our DFT code, 2 runs (56 atoms): 34 to 125 s each on 16 vCPUs (AMD EPYC 9755, Intel Xeon 6975P-C).", "r²SCAN relaxation between two leads, in our DFT code (94 atoms): 254 s on 32 vCPUs (AMD EPYC 9755)."]}